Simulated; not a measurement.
{"reaction": "Ni(allyl)(hfac) → Ni(allyl) + hfac", "what": "Loss of hfac from (allyl)(hexafluoroacetylacetonato)nickel as a radical, in the gas", "ligands": {"allyl": "allyl", "hfac": "hexafluoroacetylacetonato"}, "about": "Each species is calculated as one uncharged molecule in vacuum, in its lowest form found, whatever its form in a real solid, liquid or vapour. Molecules are chosen to fill series, and some have never been made.", "series": ["Loss of hfac from M(allyl)(hfac) as a radical, in the gas", "Loss of X from Ni(allyl)X as a radical, in the gas"], "method": {"program": "The DFT code, in Gaussian basis sets, with all electrons and scalar relativity (X2C).", "structures": "Shapes, conformers and spins were searched with the learned potential OrbMol-v2. The lowest few of each spin were then relaxed in PBE0-D3(BJ), which also gave the harmonic vibrations. That used x2c-TZVPPall on C and H, and the energies' basis on other atoms.", "energies": "Single points on those structures, each with a search for lower electronic states, in x2c-TZVPPall (quadruple zeta from K on) with added diffuse functions, and with no counterpoise correction. Open shells are unrestricted, and so is a singlet where that lowers it. Each species has the spin that is lowest in ωB97M-V, which is the main method. ωB97M(2) is a double hybrid. Its second-order term can fail badly for a partly filled d shell, above all in the first row.", "CCSD(T)": "On restricted Hartree–Fock orbitals, in x2c-TZVPPall, plus MP2's change on going to x2c-QZVPPall with added diffuse functions. Hf to Hg instead have cc-pwCVTZ-PP and cc-pwCVQZ-PP, with core potentials. The valence is correlated, with any shells just under it, and the rest is frozen. It isn't extrapolated to a complete basis.", "thermal_terms": "An ideal gas at 1 bar, of rigid rotors with PBE0-D3(BJ)'s unscaled harmonic vibrations. The entropy of modes under about 100 cm⁻¹ is damped by Grimme's formula. Only one conformer counts, so entropies and free energies of floppy molecules are rough. All the methods share these terms, and the spin–orbit shift.", "charges_and_bond_orders": "Intrinsic charges and spin populations come from the DFT code's own form of intrinsic atomic orbitals, and bond orders are Wiberg–Mayer indices in similar orbitals.", "spin_orbit_coupling": "Only degenerate radicals' first-order lowering is counted, from their PBE0 orbitals, or for a free atom from the DFT code's built-in PBE atom."}, "check_against_measurements": "This reaction counts as unchecked, as the check had too few cases like it. On 30 measured transition metals' bond enthalpies (nearly all to F, Cl or methyl, and none of them to Zr or Hf), ωB97M-V is off by a mean of 18 kJ/mol (4.8%), and passes the marks that were set beforehand.", "check_of_the_search": "Of 139 random reactions that were searched again, with 2.5 times the effort and other random starts, 0 of 263 species and 2 of 32 saddles came out over 4 kJ/mol lower. The largest fall in a barrier was 41 kJ/mol (13%). The reaction enthalpies moved by a mean of 0.1 kJ/mol (0.04%). That leaves out 1 whose repeat hadn't ended.", "doubts": ["Some of these results are doubtful; see the notes after them."], "products_less_reactants": {"enthalpy_at_298_K_kJ_per_mol": {"ωB97M-V": 469.8, "PBE0-D3(BJ)": 469.4, "r²SCAN-D4": 514.7, "ωB97M(2)": 535.7, "CCSD(T)": 523.9}, "agreement": "The 5 values agree on its sign. They span 66 kJ/mol, or 14% of ωB97M-V's.", "its_parts_kJ_per_mol": {"ωB97M-V electronic energy": 485.6, "spin–orbit shift": 0.0, "PBE0-D3(BJ) zero-point energy": -18.7, "heating to 298 K": 2.9}, "PBE0-D3(BJ)_entropy_at_298_K_J_per_mol_K": 222, "ωB97M-V_Gibbs_energy_at_1_bar_kJ_per_mol": {"298 K": 404, "500 K": 357, "700 K": 311}, "D3(BJ)_dispersion's_part_of_PBE0's_value_kJ_per_mol": 11.8}, "the_broken_bond_in_PBE0-D3(BJ)": {"ligand": "hfac", "binds": "by 2 of its 2 possible donor atoms", "distances_Å": {"Ni–O": [1.874, 1.874]}, "sum_of_those_bonds'_orders": 0.59, "ligand's_intrinsic_charge_e": -0.66, "ligand's_Bader_charge_e": -0.72, "electronic_energy_to_part_the_unrelaxed_fragments_kJ_per_mol": 536, "their_relaxation_afterwards_kJ_per_mol": {"the rest": -16, "the ligand": -34}}, "ceilings_on_the_rate": {"method": "A rough ceiling, as no path was searched: the equilibrium constant, times the rate at which the two products would rejoin if every collision of hard spheres 5 Å across did so, and at most kT/h. A barrier to rejoining, a change of spin or the need to line up makes the real rate lower, perhaps by powers of ten. It's the forward rate alone, in the high-pressure limit, so a small molecule at a reactor's pressure can be far slower, and a surface far faster. The rates aren't checked against measurements, and an error of 10 kJ/mol changes one 8-fold at 300 °C. The methods share their entropies, whose error can be tenfold too, and isn't in the spread.", "200 °C": {"log10_of_the_rate_per_s": {"ωB97M-V": -30.4, "PBE0-D3(BJ)": -30.4, "r²SCAN-D4": -35.4, "ωB97M(2)": -37.7, "CCSD(T)": -36.4}, "spread_across_methods_in_powers_of_ten": 7.3, "in_ωB97M-V": {"set_by": "the products' parting", "ΔH_kJ_per_mol": 469, "log10_of_the_prefactor_of_exp(−ΔH/RT)_per_s": 21.4}}, "300 °C": {"log10_of_the_rate_per_s": {"ωB97M-V": -21.4, "PBE0-D3(BJ)": -21.4, "r²SCAN-D4": -25.5, "ωB97M(2)": -27.4, "CCSD(T)": -26.3}, "spread_across_methods_in_powers_of_ten": 6.0, "in_ωB97M-V": {"set_by": "the products' parting", "ΔH_kJ_per_mol": 469, "log10_of_the_prefactor_of_exp(−ΔH/RT)_per_s": 21.3}}, "400 °C": {"log10_of_the_rate_per_s": {"ωB97M-V": -15.0, "PBE0-D3(BJ)": -15.0, "r²SCAN-D4": -18.5, "ωB97M(2)": -20.1, "CCSD(T)": -19.2}, "spread_across_methods_in_powers_of_ten": 5.1, "in_ωB97M-V": {"set_by": "the products' parting", "ΔH_kJ_per_mol": 468, "log10_of_the_prefactor_of_exp(−ΔH/RT)_per_s": 21.3}}}, "species": [{"species": "Ni(allyl)(hfac)", "name": "(allyl)(hexafluoroacetylacetonato)nickel", "formula": "C8H6F6NiO2", "spin": "singlet", "spins_tried": ["singlet", "triplet"], "starts_relaxed": {"by the learned potential": 66, "by DFT, until clearly higher": 5}, "in_PBE0-D3(BJ)": {"bonds_to_the_centre": [{"ligand": "allyl", "count": 1, "binds": "by 3 of its 3 possible donor atoms", "distances_Å": {"Ni–C": [1.963, 1.976, 1.977]}, "sum_of_those_bonds'_orders": 1.32, "ligand's_intrinsic_charge_e": -0.21}, {"ligand": "hfac", "count": 1, "binds": "by 2 of its 2 possible donor atoms", "distances_Å": {"Ni–O": [1.874, 1.874]}, "sum_of_those_bonds'_orders": 0.59, "ligand's_intrinsic_charge_e": -0.66}], "angles_degrees": {"O–Ni–O": [95], "O–Ni–allyl": [132]}, "centre's_charge_e": {"intrinsic": 0.87, "Bader": 0.81}, "dipole_moment_D": 2.65, "highest_filled_level_eV": -7.26, "orbital_gap_eV": 4.75, "zero_point_energy_kJ_per_mol": 365.8, "entropy_at_298_K_J_per_mol_K": 538, "strongest_harmonic_infrared_bands_[cm⁻¹,km/mol]": [[1197, 494], [1238, 490], [1280, 484], [1541, 207], [1686, 288]], "atoms_Å": "Ni 0.000 0.000 0.000; C -1.422 0.810 1.108; C -1.800 -0.452 0.640; C -0.920 -1.514 0.878; H -0.910 0.910 2.062; H -1.926 1.698 0.749; H -2.555 -0.538 -0.137; H -0.374 -1.572 1.817; H -1.033 -2.446 0.340; F 3.711 -2.414 -1.010; C 3.210 -1.695 -2.015; F 2.531 -2.519 -2.813; F 4.232 -1.198 -2.713; C 2.282 -0.600 -1.471; O 1.312 -1.056 -0.822; C 2.586 0.732 -1.729; C 1.774 1.747 -1.237; C 2.149 3.207 -1.528; F 3.258 3.314 -2.261; F 1.162 3.813 -2.190; F 2.347 3.867 -0.387; O 0.729 1.635 -0.554; H 3.460 0.978 -2.306"}}, {"species": "Ni(allyl)", "name": "(allyl)nickel", "formula": "C3H5Ni", "spin": "doublet", "⟨S²⟩_in_ωB97M-V": 0.759, "spins_tried": ["doublet", "quartet"], "starts_relaxed": {"by the learned potential": 30, "by DFT, until clearly higher": 2}, "in_PBE0-D3(BJ)": {"bonds_to_the_centre": [{"ligand": "allyl", "count": 1, "binds": "by 3 of its 3 possible donor atoms", "distances_Å": {"Ni–C": [1.909, 2.025, 2.025]}, "sum_of_those_bonds'_orders": 1.26, "ligand's_intrinsic_charge_e": -0.68}], "centre's_charge_e": {"intrinsic": 0.68, "Bader": 0.47}, "centre's_intrinsic_spin_population": 0.77, "dipole_moment_D": 2.14, "highest_filled_level_eV": -4.9, "orbital_gap_eV": 2.86, "zero_point_energy_kJ_per_mol": 180.0, "entropy_at_298_K_J_per_mol_K": 299, "strongest_harmonic_infrared_bands_[cm⁻¹,km/mol]": [[600, 44], [781, 126], [853, 72], [1212, 75], [1499, 106]], "atoms_Å": "Ni 0.000 0.000 0.000; C 0.138 -0.963 1.776; C -1.182 -0.674 1.339; C -1.698 -1.099 0.087; H 0.590 -1.921 1.527; H 0.478 -0.524 2.705; H -1.745 0.078 1.890; H -2.684 -0.758 -0.204; H -1.412 -2.069 -0.314"}}, {"species": "hfac", "name": "the neutral radical of the hexafluoroacetylacetonato ligand", "formula": "C5HF6O2", "smiles": "[O]C(=CC(=O)C(F)(F)F)C(F)(F)F", "spin": "doublet", "⟨S²⟩_in_ωB97M-V": 0.775}], "notes_on_the_results": {"doubts": ["ωB97M-V's reaction energy is 54 kJ/mol below CCSD(T)'s 540 (both electronic), so the main value is unsure.", "The DFT code warned of Ni(allyl)(hfac) in CCSD(T) (large singles), so that method's value is less sure.", "CCSD(T) is unsure for Ni(allyl), whose T1 diagnostic is 0.048."]}, "run_times": ["search over shapes, conformers and spins, with the learned potential OrbMol-v2, 3 runs (9 to 23 atoms): 19 to 313 s each on 4 vCPUs (AMD EPYC).", "PBE0-D3(BJ) relaxations and vibrations, in the DFT code (23 atoms): 1,330 s on 16 vCPUs (AMD EPYC).", "single points in four functionals, with PBE0's charges and bond orders, in the DFT code (23 atoms): 714 s on 16 vCPUs (AMD EPYC).", "PBE0-D3(BJ) relaxations and vibrations, in the DFT code (9 atoms): 268 s on 4 vCPUs (AMD EPYC).", "single points in four functionals, with PBE0's charges and bond orders, in the DFT code (9 atoms): 349 s on 4 vCPUs (AMD EPYC).", "PBE0-D3(BJ) relaxations and vibrations, in the DFT code (14 atoms): 222 s on 8 vCPUs (AMD EPYC).", "single points in four functionals, with PBE0's charges and bond orders, in the DFT code (14 atoms): 73 s on 8 vCPUs (AMD EPYC).", "CCSD(T) in a triple-zeta basis, and MP2 in a quadruple-zeta one, in the DFT code (23 atoms): 82 s on one H200.", "CCSD(T) in a triple-zeta basis, and MP2 in a quadruple-zeta one, in the DFT code (9 atoms): 374 s on 8 vCPUs (AMD EPYC).", "CCSD(T) in a triple-zeta basis, and MP2 in a quadruple-zeta one, in the DFT code (14 atoms): 47 s on one H100.", "PBE0-D3(BJ) single points of the two unrelaxed fragments, in the DFT code (14 atoms): 31 s on 8 vCPUs (AMD EPYC)."]}